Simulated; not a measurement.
{"material": "amorphous La₀.₅Ti₀.₅O₁.₀₇N₀.₄₆ on monolayer MoS₂", "family": "amorphous insulators on monolayer channels", "design": {"channel": "MoS2", "host": "La", "guest": "Ti", "share": 0.5, "nitrogen": 0.3}, "what": "one periodic stack of amorphous La₀.₅Ti₀.₅O₁.₀₇N₀.₄₆ and monolayer MoS₂, with two interfaces", "formula": "La22Mo12Ti22H8N22O48S24", "method": "A stack is periodic, with one perfect trigonal prismatic sheet of 12 formula units between the two faces of a film of the insulator. The film was melted and quenched alone by the learned potential PET-MAD, with every mass set to 25 u, and four hydrogens on each face, which extra anions balance (two H₂O in an oxide). Restraints kept it within 21 Å, the anions apart, and each hydrogen on an anion near its face. That potential, with D3's dispersion, laid the sheet on the film and set the stack's height. Then r²SCAN+rVV10 relaxed its atoms for up to about eight steps at Γ, and r²SCAN at one other k-point lined up the sheet and the film's middle by the potentials at their atoms. The insulator's edges are medians over 6 cells of the glass alone, which PET-MAD quenched and r²SCAN relaxed. They are from PBE0 with 1/ε∞ of exact exchange, in one snapshot of PET-MAD's zero-point and 300 K vibrations. The sheet is cut from the 2H crystal, as r²SCAN+rVV10 relaxes that. Its edges are the free sheet's in HSE06, each moved as spin–orbit coupling moves r²SCAN's. The code is our DFT code, but for the crystal, the spin–orbit shifts and the glass's ε∞, which are VASP's.", "check_against_measurements": {"summary": "This method failed its check, against 20 barriers for holes by photoemission on MoS₂ and WS₂ of one or more layers. A change of insulator was 1.31 eV off (root mean square), where 0.5 was allowed and predicting no change gives 1.28. The values were 1.0 eV off, and the worst, one each of TiO₂ and ZnO, 2.5 eV. Three changes of channel on silica were 0.95 eV off, against 0.57. Six conduction edges by internal photoemission were from 0.4 eV too low to 1.4 eV too high. These figures are from before hydrogen was tethered to the anions in the melt. The channel's gap, which the barrier for electrons subtracts, is unchecked, as are the density, the permittivity and the bonds.", "properties": {}}, "caveats": ["The barriers rest on the dipoles of the film's faces, which the potential and the assumed amount of hydrogen set, and the standard errors leave that out. The potential feels no long-range field, and nothing keeps a film unpolarised. So a stack's barriers are for the film's middle, between faces whose own can differ by 2 eV. An insulator that is grown on a sheet may meet it quite differently, and its screening of the sheet's gap isn't included.", "A stack has a gap if r²SCAN gives it over 0.3 eV at its one k-point. The others are averaged in, and the mean is unsound if they are the majority.", "By our own rule, a cell is partly crystallised if its cations' strongest Bragg peak is over half a perfect crystal's. Glassy ones have 0.15 to 0.4 of it, and some lie between.", "The hybrid's gaps of these glasses can miss those of real films by about 2 eV either way. Silica's is 9.9 eV against a measured 8.9 (Afanas'ev and Stesmans, 2000).", "The quick quench leaves defects in some films, such as molecules of water, or silicon with under four anions."], "against_photoemission": "This very pair wasn't compared. In the check's TiO₂ on monolayer MoS₂, the barrier for holes is within 0.1 eV of one group's measured value. In the check's TiO₂ on multilayer MoS₂, the barrier for holes is 2.49 eV above one group's measured value. Those two groups' measurements conflict by about 2.5 eV, once the calculated change with thickness is allowed for. Nitrogen moves the valence edge, and this design may miss by another amount.", "this_stack": {"electron_barrier_ev": 2.467, "hole_barrier_ev": -0.742, "r2scan_gap_at_one_k_point_ev": 0.146}, "mean_of_all_stacks": {"electron_barrier_ev": 2.257, "hole_barrier_ev": -0.528, "percent_with_a_gap": 81.25}, "partly_crystallised": false, "strongest_bragg_peak_of_the_cations": 0.219, "closest_pair_across_without_hydrogen": {"atoms": "S–O", "angstrom": 2.94}, "hydrogens_on_no_anion": 0, "oxygens_with_two_or_more_hydrogens": 0, "quench_ps": 14.7, "structure_from_learned_potential": {"lattice_angstrom": [[11.0, 0.0, 0.0], [-5.5, 9.526, 0.0], [0.0, 0.0, 24.559]], "sites_fractional": [["Mo", 0.1501, 0.6696, 0.0565], ["S", 0.8171, 0.335, 0.9937], ["S", 0.817, 0.3362, 0.1195], ["Mo", 0.3139, 0.0015, 0.058], ["S", 0.9845, 0.6711, 0.9935], ["S", 0.9832, 0.6694, 0.1187], ["Mo", 0.15, 0.1686, 0.0567], ["S", 0.817, 0.8356, 0.9932], ["S", 0.8169, 0.8372, 0.1202], ["Mo", 0.3174, 0.5015, 0.0566], ["S", 0.9835, 0.1688, 0.9928], ["S", 0.9829, 0.1693, 0.1197], ["Mo", 0.483, 0.8351, 0.0574], ["S", 0.1501, 0.5025, 0.9931], ["S", 0.1496, 0.5015, 0.1194], ["Mo", 0.4838, 0.3373, 0.0564], ["S", 0.15, 0.0024, 0.9935], ["S", 0.1487, 0.003, 0.1208], ["Mo", 0.6519, 0.669, 0.0569], ["S", 0.3177, 0.335, 0.993], ["S", 0.3167, 0.3359, 0.1199], ["Mo", 0.8174, 0.0021, 0.0561], ["S", 0.4855, 0.6693, 0.9943], ["S", 0.4836, 0.6674, 0.1208], ["Mo", 0.6497, 0.1692, 0.0565], ["S", 0.3172, 0.8383, 0.9944], ["S", 0.3159, 0.8349, 0.1209], ["Mo", 0.8161, 0.5022, 0.0563], ["S", 0.4786, 0.1657, 0.9949], ["S", 0.4828, 0.1717, 0.1185], ["Mo", 0.9833, 0.8371, 0.0568], ["S", 0.6503, 0.5028, 0.9927], ["S", 0.6507, 0.5029, 0.1202], ["Mo", 0.9826, 0.3345, 0.0563], ["S", 0.6486, 0.0015, 0.9932], ["S", 0.6507, 0.0026, 0.1194], ["La", 0.6267, 0.1711, 0.5951], ["La", 0.3094, 0.1969, 0.5241], ["O", 0.1077, 0.2877, 0.4121], ["N", 0.9675, 0.439, 0.3639], ["O", 0.3436, 0.5136, 0.3379], ["O", 0.3945, 0.0084, 0.4268], ["O", 0.9747, 0.1953, 0.7169], ["N", 0.1962, 0.5033, 0.7397], ["O", 0.1433, 0.1062, 0.3568], ["Ti", 0.148, 0.1749, 0.7225], ["O", 0.9074, 0.517, 0.5079], ["N", 0.8932, 0.512, 0.8711], ["N", 0.0537, 0.9635, 0.5766], ["Ti", 0.3182, 0.5048, 0.5668], ["O", 0.4369, 0.4315, 0.57], ["La", 0.3843, 0.5188, 0.4267], ["O", 0.8791, 0.2949, 0.571], ["O", 0.3206, 0.3129, 0.7501], ["O", 0.9373, 0.1054, 0.4921], ["Ti", 0.5206, 0.2338, 0.299], ["La", 0.6262, 0.8007, 0.6701], ["O", 0.8221, 0.743, 0.5133], ["Ti", 0.3727, 0.7914, 0.4901], ["O", 0.4743, 0.3576, 0.277], ["O", 0.5875, 0.2691, 0.3762], ["O", 0.2378, 0.7434, 0.6801], ["O", 0.3564, 0.7259, 0.8866], ["O", 0.2093, 0.3472, 0.872], ["N", 0.61, 0.2405, 0.8817], ["O", 0.2007, 0.7436, 0.3302], ["Ti", 0.3124, 0.7535, 0.751], ["O", 0.3511, 0.5695, 0.6437], ["O", 0.5465, 0.5507, 0.7067], ["O", 0.4591, 0.542, 0.8171], ["La", 0.1405, 0.9181, 0.7901], ["O", 0.7769, 0.9123, 0.5852], ["O", 0.5836, 0.2514, 0.6921], ["Ti", 0.7499, 0.3294, 0.8292], ["Ti", 0.3161, 0.1241, 0.3962], ["N", 0.5448, 0.2323, 0.5087], ["O", 0.5599, 0.9771, 0.5143], ["O", 0.392, 0.3017, 0.4322], ["Ti", 0.8171, 0.7423, 0.3872], ["N", 0.9958, 0.3644, 0.2528], ["N", 0.4052, 0.6559, 0.5203], ["Ti", 0.815, 0.6079, 0.8279], ["La", 0.6773, 0.4344, 0.4569], ["N", 0.5238, 0.1039, 0.2376], ["Ti", 0.7851, 0.9435, 0.3266], ["Ti", 0.8777, 0.8091, 0.5846], ["O", 0.1853, 0.2467, 0.6505], ["O", 0.9823, 0.6841, 0.5996], ["O", 0.7985, 0.7387, 0.6547], ["N", 0.1601, 0.0345, 0.454], ["La", 0.4529, 0.9018, 0.3451], ["La", 0.1399, 0.5277, 0.8614], ["O", 0.1911, 0.6596, 0.4487], ["La", 0.8521, 0.0712, 0.8025], ["O", 0.3888, 0.9512, 0.7575], ["Ti", 0.6136, 0.7527, 0.8141], ["La", 0.5688, 0.5955, 0.2988], ["La", 0.7124, 0.8857, 0.4863], ["O", 0.4806, 0.8025, 0.4266], ["O", 0.7414, 0.4287, 0.6082], ["O", 0.2725, 0.85, 0.5361], ["Ti", 0.0074, 0.3717, 0.7345], ["Ti", 0.7585, 0.2608, 0.3656], ["O", 0.3186, 0.0739, 0.8467], ["Ti", 0.9308, 0.4667, 0.2856], ["O", 0.0642, 0.082, 0.7903], ["N", 0.3509, 0.0683, 0.3254], ["La", 0.9876, 0.3509, 0.4749], ["Ti", 0.9166, 0.4915, 0.5803], ["La", 0.2075, 0.9086, 0.6242], ["O", 0.9732, 0.4624, 0.6791], ["La", 0.7895, 0.5515, 0.6956], ["La", 0.1271, 0.3079, 0.3159], ["O", 0.7408, 0.8545, 0.7605], ["N", 0.7185, 0.0858, 0.3409], ["N", 0.6293, 0.6018, 0.401], ["O", 0.6696, 0.1417, 0.7908], ["O", 0.7274, 0.7005, 0.8532], ["N", 0.8525, 0.9316, 0.4023], ["O", 0.1322, 0.5302, 0.5875], ["O", 0.1802, 0.0318, 0.7062], ["La", 0.7829, 0.1579, 0.2391], ["La", 0.0629, 0.7916, 0.4914], ["O", 0.9267, 0.7004, 0.7705], ["Ti", 0.5657, 0.1125, 0.4653], ["O", 0.6429, 0.9048, 0.8516], ["N", 0.9878, 0.6613, 0.2484], ["O", 0.1847, 0.3444, 0.5307], ["La", 0.4343, 0.3321, 0.6551], ["La", 0.0853, 0.8801, 0.3096], ["O", 0.9192, 0.064, 0.28], ["O", 0.3876, 0.133, 0.6052], ["La", 0.4176, 0.3114, 0.845], ["N", 0.4645, 0.7294, 0.755], ["O", 0.1981, 0.7254, 0.8083], ["Ti", 0.1846, 0.5665, 0.6573], ["N", 0.6172, 0.0189, 0.6729], ["N", 0.7424, 0.3321, 0.2874], ["N", 0.8161, 0.7736, 0.3149], ["O", 0.9363, 0.3414, 0.8041], ["N", 0.6885, 0.4388, 0.7947], ["La", 0.4718, 0.9861, 0.8615], ["Ti", 0.3952, 0.528, 0.7484], ["Ti", 0.5642, 0.0938, 0.7249], ["Ti", 0.0373, 0.0888, 0.426], ["O", 0.6009, 0.8269, 0.2994], ["La", 0.986, 0.149, 0.5892], ["Ti", 0.0881, 0.631, 0.384], ["N", 0.9808, 0.7167, 0.3955], ["N", 0.7553, 0.2407, 0.4439], ["H", 0.4265, 0.0236, 0.2281], ["H", 0.5499, 0.1662, 0.2037], ["H", 0.0631, 0.6714, 0.2214], ["H", 0.9072, 0.6519, 0.2249], ["H", 0.1585, 0.2832, 0.9013], ["H", 0.4121, 0.7115, 0.9137], ["H", 0.8709, 0.5111, 0.9116], ["H", 0.6354, 0.2777, 0.9204]]}, "structure_after_r2scan": {"lattice_angstrom": [[11.0, 0.0, 0.0], [-5.5, 9.526, 0.0], [0.0, 0.0, 24.559]], "sites_fractional": [["Mo", 0.1187, 0.689, 0.0604], ["S", 0.7859, 0.3562, 0.9992], ["S", 0.7854, 0.3553, 0.1257], ["Mo", 0.2841, 0.0223, 0.0614], ["S", 0.9508, 0.6892, 0.9973], ["S", 0.9522, 0.6915, 0.123], ["Mo", 0.1196, 0.19, 0.0616], ["S", 0.784, 0.8546, 0.9969], ["S", 0.7877, 0.8588, 0.125], ["Mo", 0.2844, 0.5218, 0.0626], ["S", 0.9538, 0.1909, 0.9972], ["S", 0.9518, 0.1891, 0.1244], ["Mo", 0.4512, 0.8552, 0.0617], ["S", 0.1196, 0.5217, 0.9974], ["S", 0.1172, 0.5229, 0.1256], ["Mo", 0.4519, 0.3579, 0.0625], ["S", 0.1194, 0.0244, 0.9972], ["S", 0.1179, 0.0221, 0.125], ["Mo", 0.6208, 0.6899, 0.0626], ["S", 0.2864, 0.3573, 0.9987], ["S", 0.2844, 0.3558, 0.1265], ["Mo", 0.7856, 0.0222, 0.0598], ["S", 0.4541, 0.6876, 0.0006], ["S", 0.4523, 0.6894, 0.1262], ["Mo", 0.6179, 0.1892, 0.0613], ["S", 0.2861, 0.8572, 0.9975], ["S", 0.2838, 0.855, 0.1249], ["Mo", 0.7848, 0.5223, 0.0617], ["S", 0.4496, 0.191, 0.9987], ["S", 0.4502, 0.1897, 0.1245], ["Mo", 0.952, 0.8577, 0.0603], ["S", 0.6185, 0.5227, 0.9984], ["S", 0.6199, 0.5233, 0.1264], ["Mo", 0.9527, 0.3566, 0.0617], ["S", 0.6163, 0.0215, 0.9971], ["S", 0.6201, 0.022, 0.1236], ["La", 0.6445, 0.1687, 0.5962], ["La", 0.324, 0.1881, 0.5238], ["O", 0.1177, 0.2847, 0.4122], ["N", 0.983, 0.4369, 0.3552], ["O", 0.3473, 0.5067, 0.3382], ["O", 0.4159, 0.0232, 0.4262], ["O", 0.9942, 0.2022, 0.7078], ["N", 0.2055, 0.5039, 0.741], ["O", 0.1549, 0.1077, 0.3553], ["Ti", 0.1559, 0.1669, 0.7196], ["O", 0.9191, 0.5133, 0.507], ["N", 0.9034, 0.4979, 0.8736], ["N", 0.0608, 0.9525, 0.574], ["Ti", 0.3294, 0.4963, 0.5657], ["O", 0.4505, 0.4267, 0.5682], ["La", 0.3855, 0.5078, 0.4277], ["O", 0.8906, 0.29, 0.5701], ["O", 0.3272, 0.3051, 0.7481], ["O", 0.9451, 0.0983, 0.4908], ["Ti", 0.5343, 0.24, 0.2956], ["La", 0.6297, 0.7827, 0.6663], ["O", 0.83, 0.7299, 0.5124], ["Ti", 0.3814, 0.7844, 0.4901], ["O", 0.4872, 0.361, 0.2706], ["O", 0.61, 0.2929, 0.3682], ["O", 0.2576, 0.7406, 0.6759], ["O", 0.3551, 0.7175, 0.8931], ["O", 0.2187, 0.3376, 0.8669], ["N", 0.6153, 0.2162, 0.8869], ["O", 0.2187, 0.7522, 0.3301], ["Ti", 0.3214, 0.747, 0.7488], ["O", 0.3556, 0.5528, 0.6438], ["O", 0.5533, 0.5402, 0.7072], ["O", 0.4659, 0.532, 0.8175], ["La", 0.1384, 0.9108, 0.7894], ["O", 0.7844, 0.9005, 0.5851], ["O", 0.5997, 0.2494, 0.6922], ["Ti", 0.7541, 0.3134, 0.8337], ["Ti", 0.3278, 0.1268, 0.3952], ["N", 0.5634, 0.2299, 0.5109], ["O", 0.5785, 0.9773, 0.5186], ["O", 0.4075, 0.301, 0.4338], ["Ti", 0.826, 0.7377, 0.3855], ["N", 0.0103, 0.3599, 0.2441], ["N", 0.4188, 0.6519, 0.52], ["Ti", 0.8224, 0.5933, 0.8309], ["La", 0.6845, 0.4343, 0.457], ["N", 0.5281, 0.0954, 0.2367], ["Ti", 0.7974, 0.9386, 0.3242], ["Ti", 0.8856, 0.7968, 0.5833], ["O", 0.1993, 0.2295, 0.6461], ["O", 0.9917, 0.6786, 0.6002], ["O", 0.8017, 0.7244, 0.6536], ["N", 0.1721, 0.0312, 0.4514], ["La", 0.4687, 0.9122, 0.3449], ["La", 0.1502, 0.5196, 0.8553], ["O", 0.2037, 0.6539, 0.4461], ["La", 0.8337, 0.0507, 0.7803], ["O", 0.3944, 0.9456, 0.7534], ["Ti", 0.6243, 0.7354, 0.814], ["La", 0.5708, 0.5942, 0.2998], ["La", 0.7181, 0.8715, 0.4851], ["O", 0.498, 0.8177, 0.4282], ["O", 0.752, 0.4227, 0.6077], ["O", 0.2837, 0.8486, 0.5338], ["Ti", 0.0175, 0.3696, 0.7325], ["Ti", 0.7755, 0.2705, 0.3613], ["O", 0.3189, 0.0615, 0.8457], ["Ti", 0.9454, 0.4636, 0.2776], ["O", 0.06, 0.0769, 0.7856], ["N", 0.366, 0.0738, 0.3243], ["La", 0.9947, 0.3443, 0.4748], ["Ti", 0.9277, 0.488, 0.5792], ["La", 0.2153, 0.9033, 0.6234], ["O", 0.984, 0.4616, 0.6778], ["La", 0.7963, 0.5407, 0.6957], ["La", 0.1307, 0.3037, 0.3154], ["O", 0.7471, 0.8194, 0.7587], ["N", 0.741, 0.0954, 0.3375], ["N", 0.6367, 0.6058, 0.4027], ["O", 0.6642, 0.1322, 0.7935], ["O", 0.7344, 0.6826, 0.858], ["N", 0.865, 0.9285, 0.4004], ["O", 0.1417, 0.5266, 0.5855], ["O", 0.1838, 0.0181, 0.7062], ["La", 0.7878, 0.1476, 0.2391], ["La", 0.0719, 0.7863, 0.4889], ["O", 0.9341, 0.6818, 0.7729], ["Ti", 0.5815, 0.1072, 0.4679], ["O", 0.6495, 0.8926, 0.8461], ["N", 0.0016, 0.6619, 0.2462], ["O", 0.1975, 0.3401, 0.5284], ["La", 0.4454, 0.326, 0.6538], ["La", 0.1005, 0.8847, 0.3098], ["O", 0.9306, 0.0567, 0.2768], ["O", 0.4037, 0.1235, 0.6061], ["La", 0.4249, 0.3001, 0.8411], ["N", 0.4716, 0.7215, 0.7559], ["O", 0.2167, 0.7297, 0.8095], ["Ti", 0.1931, 0.5606, 0.6549], ["N", 0.6607, 0.0207, 0.6861], ["N", 0.7568, 0.3294, 0.2802], ["N", 0.8216, 0.7675, 0.3131], ["O", 0.9365, 0.3287, 0.8005], ["N", 0.6915, 0.4223, 0.7999], ["La", 0.4701, 0.9664, 0.8572], ["Ti", 0.4023, 0.5209, 0.748], ["Ti", 0.5728, 0.0895, 0.7259], ["Ti", 0.0458, 0.085, 0.4253], ["O", 0.6114, 0.8315, 0.2971], ["La", 0.9927, 0.1369, 0.5876], ["Ti", 0.1021, 0.6289, 0.3807], ["N", 0.9903, 0.7093, 0.3934], ["N", 0.7624, 0.2411, 0.4391], ["H", 0.4277, 0.0191, 0.2291], ["H", 0.5561, 0.1543, 0.202], ["H", 0.0725, 0.681, 0.2158], ["H", 0.9177, 0.6609, 0.2282], ["H", 0.1415, 0.2427, 0.8701], ["H", 0.4187, 0.6979, 0.9131], ["H", 0.8804, 0.4953, 0.9141], ["H", 0.6224, 0.2508, 0.9256]]}, "definitions": "The barrier for holes is the channel's valence edge less the insulator's, and that for electrons is the insulator's conduction edge less the channel's. By our own rule, the glass's valence edge passes over one filled level for every 20 anions, which in oxides usually puts it 0.2 to 0.7 eV under the highest, and with nitrogen can put it further. Its conduction edge passes over up to as many empty levels that are spread over fewer than ten atoms.", "run_times": ["r²SCAN and HSE06 on the channel in our DFT code, 2 runs (3 to 12 atoms): 8 to 30 s each on 16 vCPUs (AMD EPYC, Intel Xeon).", "melt, quench and vibrations of the glass with PET-MAD, 6 runs (101 atoms): 1,423 to 3,233 s each on 4 vCPUs (AMD EPYC).", "r²SCAN relaxation of the glass in our DFT code, 6 runs (101 atoms): 284 to 689 s each on 16 vCPUs (AMD EPYC, Intel Xeon).", "levels of the glass in our DFT code, once with HSE06 and twice with dielectric-dependent PBE0, 6 runs (101 atoms): 313 to 1,144 s each on 16 vCPUs (AMD EPYC, Intel Xeon).", "melt and quench of the film with PET-MAD, 16 runs (122 atoms): 1,397 to 2,246 s each on 4 vCPUs (AMD EPYC).", "relaxation of the sheet on the film with PET-MAD and D3, 16 runs (158 atoms): 361 to 714 s each on 4 vCPUs (AMD EPYC).", "r²SCAN+rVV10 relaxation of the stack in our DFT code, 16 runs (158 atoms): 100 to 171 s each on 16 vCPUs (AMD EPYC, Intel Xeon)."]}